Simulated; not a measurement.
{"material": "Ni(111) on VC(110) (rock salt structure)", "family": "metal films on conducting carbides and nitrides", "design": {"metal": "Ni(111)", "substrate": "VC(110)"}, "interface": "Ni(111) on VC(110) (rock salt structure)", "metal_structure": "fcc", "model": "A clean film on a clean face, at 0 K. It is strained to a common cell with at least six of its atoms to a layer, and never to a smaller one or a multiple of that, even where the two lattices match, so it usually meets the face at many different sites. The work of adhesion is the work to part them, or twice the metal's surface energy if that is less. The contact angle follows from it by the Young–Dupré equation.", "method": "r²SCAN+rVV10 with PAW at 450 eV, in the DFT code. The learned potential PET-MAD searched for the face's reconstruction and the film's placing, and DFT relaxed the lowest that it found, with the ceramic's lower half held and the film's outer layers rigid. There is no dipole correction. The ceramic's surface energy is that of the lowest reconstruction that PET-MAD found in short searches of the face's smallest cell and of larger ones, by r²SCAN+rVV10, with its own PAW datasets and a smooth cutoff centred on 390 eV. It was relaxed on the slab's top, and the underside's share was taken off, so that the value is for a slab with it on both faces. A longer search might lower it. Each material's crystal, the ceramic's surface energy, the metal's and an insulator's band edges were calculated once beforehand, and aren't among this design's timed runs. The crystals and edges are from the DFT code, and a surface energy whose method isn't given above is from the DFT code.", "check_against_measurements": {"summary": "The work of adhesion was compared with published wetting, mostly read at second hand (Samsonov 1980, Xiao 1996, Nicholas 1998, Frage 2002, and others). Nearly all is of liquid drops, whose works were divided by 0.78, the median ratio of the liquids' measured tensions to the calculated surface energies. Only six pairs on these crystals were scored, too few for a verdict. Changes between Ag, Cu, Co and Ni on TiN were 0.89 J/m² off, against 1.68 for predicting none. The one change of substrate was 2.7 J/m² off, against a single doubtful angle for Co on ZrN, so the least change is supported only for a change of metal. On TiN and TiC, Ag, Cu, Co and Sn came out 0.5 to 1.2 J/m² too high. Pairs that reacted in the laboratory or were disputed were left out, though some are allowed here, such as Co on TiC. The angle was not scored, and the height is unchecked. Those six are all on the rock salt structure. Two that were found later, Cu on Mo₂C and Ag on Ti₂SnC, were missed by 0.1 and 0.2 J/m². The second was calculated to wet fully, so its value is just twice silver's surface energy. The other structures are unchecked, as are films of Sb, Bi and compounds.", "properties": {"work of adhesion": {"bar": "missed, with an error in a change of 1.30 J/m² where at most 0.45 was allowed, on 4 independent changes where 8 were needed", "least_change_taken_as_resolved": "1.5 J/m²"}}}, "warnings": ["The pair was screened for reactions by a potential with no spin, which can miss this metal's."], "caution": "Some of these results are doubtful; see the notes after them.", "work_of_adhesion_J_per_m2": null, "work_to_part_J_per_m2": null, "work_to_part_before_sides_relax_J_per_m2": null, "work_to_part_by_PET_MAD_J_per_m2": null, "given_back_as_sides_relax_J_per_m2": null, "contact_angle_degrees": null, "metal_surface_energy_J_per_m2": 2.47, "ceramic_surface_energy_mean_of_both_faces_J_per_m2": 3.3, "first_layer_above_highest_ceramic_atom_angstrom": 1.6, "first_layer_to_nearest_ceramic_atom": {"Ni–C": {"least_angstrom": 1.85, "mean_angstrom": 2.19, "film_atoms": 12, "film_atoms_near_the_least": 7, "near_means_within_angstrom": 0.35}, "Ni–V": {"least_angstrom": 2.29, "mean_angstrom": 2.5, "film_atoms": 12, "film_atoms_near_the_least": 10, "near_means_within_angstrom": 0.35}}, "in_the_top_angstrom_of_a_cell_of_the_bare_face": "1 C and 1 V, for the reconstruction under the film", "area_angstrom2": 60.5, "film_principal_strains": [-0.0051, -0.0252], "angle_as_laid_between_film_shortest_in_plane_bond_and_face_shortest_repeat_degrees": 25.2, "k_mesh": [4, 3, 1], "structure_relaxed_by_PET_MAD": {"cell_angstrom": [[-5.852, 4.138, 0.0], [-2.926, -8.277, 0.0], [0.0, 0.0, 26.303]], "elements": ["C", "C", "C", "C", "C", "V", "V", "V", "V", "V", "C", "C", "C", "C", "C", "V", "V", "V", "V", "V", "C", "C", "C", "C", "C", "V", "V", "V", "V", "V", "C", "C", "C", "C", "C", "V", "V", "V", "V", "V", "C", "C", "C", "C", "C", "V", "V", "V", "V", "V", "C", "C", "C", "C", "C", "V", "V", "V", "V", "V", "Ni", "Ni", "Ni", "Ni", "Ni", "Ni", "Ni", "Ni", "Ni", "Ni", "Ni", "Ni", "Ni", "Ni", "Ni", "Ni", "Ni", "Ni", "Ni", "Ni", "Ni", "Ni", "Ni", "Ni", "Ni", "Ni", "Ni", "Ni", "Ni", "Ni", "Ni", "Ni", "Ni", "Ni", "Ni", "Ni", "Ni", "Ni", "Ni", "Ni", "Ni", "Ni", "Ni", "Ni", "Ni", "Ni", "Ni", "Ni"], "positions_angstrom": [[-5.851, -2.066, 5.5], [-5.851, 2.072, 5.5], [-2.925, -2.066, 5.5], [-5.851, -6.204, 5.5], [-2.925, -6.204, 5.5], [-5.851, -4.138, 5.727], [-5.851, 0.001, 5.727], [-2.925, -4.138, 5.727], [-2.925, 0.001, 5.727], [-8.777, -4.138, 5.727], [-4.389, -4.137, 6.979], [-4.389, 0.001, 6.979], [-7.315, 0.001, 6.979], [-1.462, 0.001, 6.979], [-7.315, -4.137, 6.979], [-4.388, -2.068, 6.954], [-4.388, 2.07, 6.954], [-1.462, -2.068, 6.954], [-4.388, -6.206, 6.954], [-7.314, -2.068, 6.954], [-5.852, -2.069, 8.469], [-5.852, 2.069, 8.469], [-2.926, -2.069, 8.469], [-2.926, 2.069, 8.469], [-2.926, -6.208, 8.469], [-5.852, -4.138, 8.469], [-5.852, 0.0, 8.469], [-2.926, -4.138, 8.469], [-2.926, 0.0, 8.469], [0.0, 0.0, 8.469], [-4.39, -4.14, 9.961], [-4.388, -0.001, 9.924], [-1.484, -4.142, 9.931], [-1.442, 0.003, 9.934], [-7.312, -4.138, 9.959], [-4.4, -2.07, 9.92], [-4.382, 2.068, 9.92], [-1.465, -2.066, 9.902], [-4.386, -6.205, 9.94], [-7.323, -2.064, 9.936], [-5.854, -2.075, 11.432], [-5.853, 2.07, 11.374], [-2.929, -2.073, 11.379], [-5.852, -6.206, 11.436], [-2.93, -6.21, 11.43], [-5.853, -4.141, 11.467], [-5.874, -0.009, 11.376], [-2.953, -4.138, 11.386], [-2.908, 0.008, 11.381], [-8.743, -4.142, 11.372], [-4.383, -4.145, 13.051], [-4.397, -0.001, 12.822], [-7.107, 0.032, 13.123], [-1.718, -0.045, 13.16], [-7.325, -4.14, 13.051], [-4.362, -1.998, 12.709], [-4.426, 1.996, 12.705], [-1.462, -2.072, 12.652], [-4.388, -6.194, 12.735], [-7.321, -2.08, 12.724], [-4.887, -4.819, 14.761], [-6.814, -3.419, 14.749], [-7.059, -5.803, 14.915], [-7.318, -8.257, 14.674], [-4.645, -2.428, 14.93], [-8.777, -2.05, 14.854], [-8.908, -4.44, 14.072], [-9.275, -6.903, 14.729], [-6.61, -0.976, 14.738], [-5.105, -7.26, 14.751], [-11.207, -5.464, 14.715], [-8.663, 0.35, 14.085], [-4.07, -3.697, 16.818], [-6.066, -2.286, 16.81], [-6.266, -4.688, 16.836], [-6.524, -7.139, 16.796], [-6.76, -9.526, 16.799], [-7.997, -0.907, 16.788], [-8.247, -3.365, 16.77], [-8.507, -5.755, 16.778], [-8.715, -8.163, 16.788], [-10.198, -1.965, 16.805], [-10.412, -4.383, 16.777], [-10.695, -6.8, 16.722], [-3.288, -2.549, 18.802], [-5.239, -1.169, 18.802], [-5.483, -3.583, 18.802], [-5.727, -5.997, 18.802], [-5.971, -8.411, 18.802], [-7.19, 0.21, 18.802], [-7.434, -2.204, 18.802], [-7.678, -4.618, 18.802], [-7.922, -7.032, 18.802], [-9.385, -0.824, 18.802], [-9.628, -3.238, 18.802], [-9.872, -5.652, 18.802], [-4.914, -4.848, 20.803], [-6.865, -3.468, 20.803], [-7.109, -5.882, 20.803], [-7.353, -8.296, 20.803], [-4.67, -2.434, 20.803], [-8.816, -2.089, 20.803], [-9.06, -4.503, 20.803], [-9.303, -6.917, 20.803], [-6.621, -1.054, 20.803], [-5.158, -7.262, 20.803], [-11.254, -5.537, 20.803], [-8.572, 0.325, 20.803]]}, "structure_relaxed_by_DFT": {"cell_angstrom": [[-5.852, 4.138, 0.0], [-2.926, -8.277, 0.0], [0.0, 0.0, 26.303]], "elements": ["C", "C", "C", "C", "C", "V", "V", "V", "V", "V", "C", "C", "C", "C", "C", "V", "V", "V", "V", "V", "C", "C", "C", "C", "C", "V", "V", "V", "V", "V", "C", "C", "C", "C", "C", "V", "V", "V", "V", "V", "C", "C", "C", "C", "C", "V", "V", "V", "V", "V", "C", "C", "C", "C", "C", "V", "V", "V", "V", "V", "Ni", "Ni", "Ni", "Ni", "Ni", "Ni", "Ni", "Ni", "Ni", "Ni", "Ni", "Ni", "Ni", "Ni", "Ni", "Ni", "Ni", "Ni", "Ni", "Ni", "Ni", "Ni", "Ni", "Ni", "Ni", "Ni", "Ni", "Ni", "Ni", "Ni", "Ni", "Ni", "Ni", "Ni", "Ni", "Ni", "Ni", "Ni", "Ni", "Ni", "Ni", "Ni", "Ni", "Ni", "Ni", "Ni", "Ni", "Ni"], "positions_angstrom": [[-5.851, -2.066, 5.5], [-5.851, 2.072, 5.5], [-2.925, -2.066, 5.5], [-5.851, -6.204, 5.5], [-2.925, -6.204, 5.5], [-5.851, -4.138, 5.727], [-5.851, 0.001, 5.727], [-2.925, -4.138, 5.727], [-2.925, 0.001, 5.727], [-8.777, -4.138, 5.727], [-4.389, -4.137, 6.979], [-4.389, 0.001, 6.979], [-7.315, 0.001, 6.979], [-1.462, 0.001, 6.979], [-7.315, -4.137, 6.979], [-4.388, -2.068, 6.954], [-4.388, 2.07, 6.954], [-1.462, -2.068, 6.954], [-4.388, -6.206, 6.954], [-7.314, -2.068, 6.954], [-5.852, -2.069, 8.469], [-5.852, 2.069, 8.469], [-2.926, -2.069, 8.469], [-2.926, 2.069, 8.469], [-2.926, -6.208, 8.469], [-5.852, -4.138, 8.469], [-5.852, 0.0, 8.469], [-2.926, -4.138, 8.469], [-2.926, 0.0, 8.469], [0.0, 0.0, 8.469], [-4.393, -4.134, 9.948], [-4.39, 0.003, 9.912], [-1.482, -4.14, 9.923], [-1.443, 0.01, 9.924], [-7.313, -4.137, 9.948], [-4.397, -2.067, 9.907], [-4.382, 2.073, 9.909], [-1.462, -2.062, 9.901], [-4.385, -6.203, 9.923], [-7.323, -2.061, 9.924], [-5.85, -2.073, 11.42], [-5.853, 2.068, 11.37], [-2.927, -2.063, 11.37], [-5.856, -6.2, 11.416], [-2.926, -6.207, 11.404], [-5.852, -4.136, 11.459], [-5.877, -0.006, 11.374], [-2.946, -4.13, 11.394], [-2.904, 0.009, 11.376], [-8.756, -4.146, 11.385], [-4.35, -4.153, 13.032], [-4.395, 0.002, 12.834], [-7.176, 0.013, 13.057], [-1.635, -0.01, 13.079], [-7.346, -4.132, 13.044], [-4.357, -1.993, 12.693], [-4.422, 2.0, 12.69], [-1.463, -2.068, 12.655], [-4.382, -6.203, 12.69], [-7.326, -2.071, 12.697], [-4.893, -4.816, 14.754], [-6.82, -3.411, 14.759], [-7.048, -5.813, 14.922], [-7.317, -8.256, 14.684], [-4.659, -2.41, 14.924], [-8.785, -2.049, 14.847], [-8.909, -4.457, 14.13], [-9.264, -6.883, 14.772], [-6.623, -0.963, 14.749], [-5.104, -7.267, 14.747], [-11.22, -5.476, 14.747], [-8.654, 0.368, 14.147], [-4.062, -3.694, 16.804], [-6.052, -2.288, 16.817], [-6.256, -4.69, 16.837], [-6.511, -7.134, 16.794], [-6.756, -9.532, 16.805], [-7.988, -0.907, 16.784], [-8.236, -3.359, 16.774], [-8.485, -5.749, 16.791], [-8.709, -8.162, 16.8], [-10.182, -1.962, 16.811], [-10.401, -4.381, 16.768], [-10.677, -6.796, 16.744], [-3.274, -2.543, 18.811], [-5.225, -1.164, 18.811], [-5.469, -3.578, 18.811], [-5.713, -5.992, 18.811], [-5.957, -8.406, 18.811], [-7.176, 0.216, 18.811], [-7.42, -2.198, 18.811], [-7.664, -4.612, 18.811], [-7.908, -7.026, 18.811], [-9.371, -0.819, 18.811], [-9.614, -3.233, 18.811], [-9.858, -5.647, 18.811], [-4.9, -4.842, 20.812], [-6.851, -3.463, 20.812], [-7.095, -5.877, 20.812], [-7.338, -8.291, 20.812], [-4.656, -2.428, 20.812], [-8.802, -2.083, 20.812], [-9.046, -4.497, 20.812], [-9.289, -6.911, 20.812], [-6.607, -1.049, 20.812], [-5.144, -7.256, 20.812], [-11.24, -5.532, 20.812], [-8.558, 0.331, 20.812]]}, "notes_on_the_results": {"warnings": ["The film wasn't laid on the reconstruction whose surface energy is given, but on a costlier one. On the lower one its height, its structure and any barrier could differ a good deal."], "why_null": "Values of work_of_adhesion_J_per_m2, work_to_part_J_per_m2, work_to_part_before_sides_relax_J_per_m2, work_to_part_by_PET_MAD_J_per_m2, given_back_as_sides_relax_J_per_m2 and contact_angle_degrees that aren't known to be sound are left out."}, "run_times": ["search of a film's placings with PET-MAD (108 atoms): 117 s on 16 vCPUs (AMD EPYC).", "r²SCAN+rVV10 relaxation of a slab (108 atoms): 310 s on 60 vCPUs (AMD EPYC).", "r²SCAN+rVV10 relaxation of a slab, 4 runs (48 to 60 atoms): 55 to 1,143 s each on 16 vCPUs (AMD EPYC, Intel Xeon)."]}